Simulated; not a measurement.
{"formula": "Ru2Si3", "space_group": "Pbcn", "property": "the cohesive energy", "method": {"name": "diffusion Monte Carlo on cohesion, starting from the crystal as relaxed in r²SCAN", "program": "QMCPACK 4.4.0; Quantum ESPRESSO 7.5", "as_run": ["QMCPACK calculated the energy by diffusion Monte Carlo, with the nodes of LDA's orbitals, for the structure that r²SCAN relaxed, and moved no atom."], "by_quantity": ["cohesive energy: diffusion Monte Carlo"], "in_general": "Fixed-node diffusion Monte Carlo on LDA's orbitals with ccECP pseudopotentials, extrapolated from two supercells and two time steps, without vibrations or spin–orbit coupling. In our tests this set-up missed twelve simple crystals' measurements without zero-point energy (Goldzak et al., 2022) by 0.05 eV per atom on average and 0.12 at most. r²SCAN's average was 0.06. This set-up missed some compounds of Ti or later groups' metals by up to 0.8. Quantum ESPRESSO gives the crystal's orbitals and size corrections, and QMCPACK its energy. The free atoms are QMCPACK's on PySCF's orbitals, or PySCF's alone for H, Li, Be, Na and Mg. Our own scripts extrapolate the energies.", "caveats": ["Spin–orbit coupling, which is left out, lowers the free atoms by about 0.09 eV per atom, by measured or calculated levels, so the cohesive energy of Ru₂Si₃ is too high by up to about that much, here and in a functional alike.", "The error is that of the walks' statistics and of the extrapolation from two supercells to an endless crystal, with an allowance for the fixed nodes and the pseudopotentials. That allowance, 0.06 eV per atom, mostly cancels between two forms of one formula. But a run scatters by about 0.02, or about its statistical error where that is larger, and such scatter doesn't cancel."]}, "notes": ["QMCPACK calculated the energy by diffusion Monte Carlo, with the nodes of LDA's orbitals, for the structure that r²SCAN relaxed, and moved no atom.", "The error is that of the walks' statistics and of the extrapolation from two supercells to an endless crystal, with an allowance for the fixed nodes and the pseudopotentials. That allowance, 0.06 eV per atom, mostly cancels between two forms of one formula. But a run scatters by about 0.02, or about its statistical error where that is larger, and such scatter doesn't cancel. The statistical error is a chosen aim, which longer walks would lower."], "caution": "Some of these results are doubtful; see the notes after them.", "structure": {"cell": {"a": 11.084, "b": 8.946, "c": 5.536}, "sites": [["Ru", "4c", 0, 0.0399, 0.25], ["Ru", "4c", 0, 0.5761, 0.25], ["Ru", "8d", 0.2456, 0.1877, 0.2372], ["Si", "8d", 0.0739, 0.2062, 0.9428], ["Si", "8d", 0.1328, 0.3972, 0.3964], ["Si", "8d", 0.1792, 0.0631, 0.5869]], "relaxed_in": "r²SCAN", "starting_structure": "a calculated one from the Materials Project"}, "values": {"cohesive_energy_by_diffusion_Monte_Carlo_in_eV_per_atom": 5.84, "correction_by_diffusion_Monte_Carlo_to_the_cohesive_energy_in_eV_per_atom": null}, "notes_on_the_results": {"notes": ["Cohesive energy by diffusion Monte Carlo: 5.84 ± 0.08 eV per atom, from free atoms with the same pseudopotentials, without zero-point motion.", "r²SCAN itself gives 5.94 eV per atom. The difference, −0.10, doesn't count as a correction, since this set-up may have a larger error for such a compound.", "The walks were in supercells of 40 and 120 atoms at a time step of 0.025 Ha⁻¹, and in the smaller at 0.05 too. Their cohesive energies were first corrected in LDA, by −0.008 and +0.000 eV per atom for their k-points, and by −0.218 and −0.073 for their size, after Kwee, Zhang and Krakauer (2008). The extrapolation to an endless crystal then changes the larger's by −0.016, and that to no time step by +0.027. The walks' statistics alone give an error of 0.037. In our tests, compounds of Nb, Mo, Rh, Pd, W and Pt were bound too weakly, by up to 1.5 eV for each such atom, and some compounds of Ru may be too, so the cohesive energy of Ru₂Si₃ may be up to 0.60 eV per atom too low, beyond its error. Spin–orbit coupling, which is left out, lowers the free atoms by about 0.09 eV per atom, by measured or calculated levels, so the cohesive energy of Ru₂Si₃ is too high by up to about that much, here and in a functional alike."], "on_the_method": {"caveats": ["In our tests, compounds of Nb, Mo, Rh, Pd, W and Pt were bound too weakly, by up to 1.5 eV for each such atom, and some compounds of Ru may be too, so the cohesive energy of Ru₂Si₃ may be up to 0.60 eV per atom too low, beyond its error."], "uncertainty_of_the_calculation": {"cohesive energy": "0.08 eV per atom"}}}, "run_times": {"this_calculation": ["Quantum ESPRESSO, LDA ground states without and with the KZK finite-size correction (40 atoms, 32 k-points, 370 Ry cutoff): 2.3 h on 32 vCPUs (AMD EPYC)."]}}